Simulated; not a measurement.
{"material": "amorphous SiO₂/largely crystalline HfO₂ with an oxide layer of 50% Pm and 50% Zr, at 3.6×10¹⁴ cations/cm²", "family": "thinner and thicker dipole layers between amorphous silica and largely crystalline hafnia", "design": {"dopant": "Pm", "codopant": "Zr", "share": 50, "cations": 4}, "added_cations_1e14_per_cm2": {"Pm": 1.81, "Zr": 1.81}, "method": "Learned potentials made this structure. NEP89 quenched the two films, and PET-MAD relaxed them, and then, with every mass set to 25 u, melted the middle of the stack at 5000 K, held it at 3200 K for 4.5 ps, cooled it to 1400 K in 9 ps and then to 100 K, and relaxed it. r²SCAN in our DFT code at 500 eV (PAW, Γ point, dipole correction) then relaxed it for up to 12 steps, towards 0.12 eV/Å. Atoms tagged 0 stayed where the potentials put them, and those tagged 2 moved as one body. The undoped stacks' and crystalline oxides' values were calculated beforehand in our DFT code, with the same PAW files. A threshold shift is the vacuum step of a blank, which is the same stack with a layer of HfO₂, less this stack's. The learned potential is poor for open 4f shells, so it melted La in place of Pm, and only the DFT relaxation tells the two apart. There Pm is trivalent, with its 4f electrons held in the core, so their levels are left out of the gap. The blank's layer has as many cations as this one. What HSE06 adds to the blank is taken from a blank with eight. No cell was tested for whether bonds still join the silica to the hafnia.", "check_against_measurements": "At this dose the method failed its check. With La, Al and Y, mean shifts from the blank were 0.165 V off, where predicting no shift gives 0.166, though the three came out in the measured order. From the stack with no layer, which wasn't the check's zero, they were 0.05 V off. The measured values were interpolated or scaled from other doses, and the other elements and quantities are unchecked at this one. No measured shift was compared for Pm. No measured shift was compared for Zr.", "limits": "There is no silicon channel, gate metal or fixed charge, and the layer was put at the interface by hand. The potentials have no explicit long-range electrostatics. PET-MAD's energies favour large dipoles more than r²SCAN's do, so it probably exaggerates differences between layers. The slab's free faces can set its gap. The melt's height is fixed by an assumed volume for each oxide, which the added thickness mostly repeats.", "note": "This is one small glass. Its step scatters from glass to glass by 0.6 to 1.2 V, depending on the layer, so only the mean of many is a prediction. A state's shares are as our DFT code divides it among the atoms, and another division would give other shares.", "caution": "Some of these results are doubtful; see the notes after them.", "zero_of_the_shifts": "The blank only adds HfO₂ to HfO₂, which should shift nothing, yet its vacuum step lies 0.21 ± 0.05 V from that of the stack with no layer, for an unknown cause. So the zero of these shifts is unsure by about that much, and those from the blank were mostly more negative than the measured ones.", "threshold_shift_of_all_cells_V": {"mean": -0.258, "standard_error": 0.069, "cells": 127, "mean_from_the_stack_with_no_layer": -0.045}, "r2SCAN": {"vacuum_step_hafnia_less_silica_eV": -1.438, "slab_gap_eV": 3.409, "highest_filled_state_shares": {"O": 0.93, "Si": 0.0, "Hf": 0.06, "Pm": 0.0, "Zr": 0.0}, "lowest_empty_state_shares": {"O": 0.44, "Si": 0.0, "Hf": 0.52, "Pm": 0.0, "Zr": 0.03}, "threshold_shift_V": -0.552, "largest_force_left_eV_per_angstrom": 0.097, "dopants": {"Pm": {"effective_coordination_number": 4.38, "oxygen_bond_angstrom": 2.321, "share_of_its_oxygens_on_Si": 0.56, "share_of_its_oxygens_on_Hf": 0.78}, "Zr": {"effective_coordination_number": 5.59, "oxygen_bond_angstrom": 2.142, "share_of_its_oxygens_on_Si": 0.36, "share_of_its_oxygens_on_Hf": 0.73}}, "Si_O_Si_bridges": 41, "oxygens_on_one_Si": 14, "O_O_bonds": 0}, "structure_from_the_learned_potentials": {"cell_angstrom": [10.5, 10.5, 28.0], "elements": "O O O Si O O O Si Si Si O O O O Si O O O O O O O O O O Si Si O O O Si Si O Si O O Si O O O Si Si Si O Si O O Si O O O O O O O O Si O Si O O Si Si O Si O Si Si O Si O O O Hf O O Hf O O Hf O O O Hf O O Hf Hf Hf O O Hf Hf O O O Hf Hf O O O O O O O Hf O Hf Hf Hf O O O O O O O Hf O O Hf O O Hf O Hf O O O Hf Hf O Hf O O O O O O O O Hf Hf O O Pm Pm O Zr O O O Zr O O", "tags": "10011101101011011000001010011010111000100000101001110010001011000011011122122111111212222111221121222212211112121222111122112111111121211222212111111111111", "positions_angstrom": [[0.803, 0.866, 15.767], [8.244, 7.063, 5.155], [1.873, 1.411, 6.974], [4.429, 4.738, 11.87], [3.572, 6.008, 12.33], [2.313, 6.306, 10.158], [1.326, 9.439, 7.244], [6.806, 6.439, 10.635], [9.738, 2.602, 9.612], [7.905, 9.722, 8.451], [0.24, 1.399, 13.221], [9.821, 8.393, 6.434], [5.85, 7.712, 10.451], [0.948, 6.28, 12.44], [4.308, 3.884, 6.364], [2.279, 0.54, 11.83], [6.607, 1.875, 12.329], [9.495, 9.501, 8.78], [7.973, 9.884, 5.24], [5.726, 4.216, 5.64], [7.394, 2.097, 5.508], [3.8, 10.243, 7.469], [6.834, 9.366, 12.338], [7.485, 3.846, 7.557], [7.251, 5.821, 9.228], [7.238, 3.66, 5.944], [0.405, 1.994, 6.724], [0.431, 2.175, 10.652], [7.979, 3.943, 11.761], [1.698, 5.361, 7.71], [4.008, 6.994, 15.45], [2.68, 9.256, 8.091], [3.842, 4.055, 10.528], [2.958, 9.756, 11.108], [8.39, 1.911, 10.192], [7.784, 0.582, 7.57], [1.443, 4.853, 6.18], [3.001, 4.612, 5.669], [6.056, 2.998, 9.929], [8.394, 4.509, 5.165], [8.338, 4.94, 8.415], [3.43, 1.327, 7.364], [1.965, 6.646, 8.65], [0.536, 7.417, 8.707], [6.062, 9.262, 10.938], [4.382, 4.26, 7.968], [9.41, 4.204, 9.4], [0.031, 8.687, 7.836], [7.431, 8.528, 7.412], [2.367, 9.674, 9.612], [4.563, 9.875, 11.057], [4.971, 5.818, 15.961], [0.649, 3.451, 6.087], [0.347, 5.81, 5.377], [6.989, 9.874, 9.752], [4.195, 2.248, 6.277], [9.213, 5.822, 5.692], [9.158, 5.789, 7.319], [7.226, 2.65, 11.081], [9.852, 1.128, 5.844], [5.925, 5.439, 11.641], [0.669, 0.961, 11.734], [8.248, 0.815, 6.016], [3.086, 7.684, 8.031], [8.273, 8.459, 5.997], [10.147, 2.132, 8.119], [2.303, 6.748, 11.708], [4.574, 3.275, 9.299], [3.798, 1.894, 8.836], [0.29, 2.058, 14.692], [10.367, 10.11, 11.415], [7.14, 3.949, 14.549], [9.174, 1.05, 20.569], [5.251, 9.887, 21.27], [4.854, 6.136, 18.752], [3.977, 2.744, 22.467], [5.45, 6.207, 20.957], [7.47, 7.401, 14.132], [9.506, 8.021, 20.083], [8.763, 4.218, 16.063], [2.42, 8.383, 11.863], [0.108, 0.082, 18.548], [9.28, 2.255, 15.32], [2.87, 7.77, 22.214], [9.35, 5.279, 14.224], [1.082, 4.42, 20.774], [5.344, 2.674, 20.927], [7.804, 1.007, 22.105], [0.413, 6.416, 20.757], [0.268, 5.117, 16.428], [0.072, 7.674, 14.492], [5.672, 0.501, 18.001], [2.63, 4.423, 22.076], [3.431, 9.724, 22.662], [8.859, 3.667, 20.277], [7.248, 6.912, 19.897], [0.012, 2.618, 21.034], [2.202, 0.718, 18.926], [6.05, 8.155, 21.759], [6.899, 5.995, 22.454], [3.837, 4.327, 20.431], [6.365, 4.393, 20.55], [5.095, 0.512, 14.088], [8.764, 9.528, 22.067], [1.176, 8.365, 21.304], [5.68, 2.506, 14.095], [3.628, 0.826, 17.574], [1.076, 4.434, 18.243], [7.812, 2.896, 18.704], [8.025, 7.629, 21.628], [7.779, 1.035, 17.771], [9.173, 2.677, 22.587], [5.719, 9.986, 16.315], [1.499, 2.753, 22.639], [1.601, 6.178, 22.518], [1.154, 0.761, 21.099], [9.136, 8.689, 17.341], [8.606, 7.015, 18.462], [2.881, 4.249, 17.502], [5.013, 2.805, 15.959], [10.262, 9.857, 20.505], [3.904, 7.797, 20.555], [9.913, 5.702, 19.024], [4.857, 4.32, 17.322], [6.188, 0.064, 22.845], [7.695, 5.286, 13.164], [1.805, 6.331, 19.078], [9.532, 3.217, 17.705], [4.689, 8.172, 14.493], [3.346, 7.491, 18.625], [8.911, 7.782, 15.461], [8.116, 6.708, 11.548], [7.936, 4.321, 21.952], [5.46, 9.526, 19.212], [6.468, 0.946, 20.54], [7.139, 4.146, 17.366], [5.636, 2.557, 18.749], [6.698, 2.76, 22.435], [9.329, 6.053, 21.964], [3.854, 0.948, 20.591], [4.055, 6.035, 22.476], [0.942, 5.49, 14.519], [2.73, 1.143, 22.238], [2.35, 9.294, 18.981], [2.661, 6.343, 14.84], [3.428, 10.239, 15.521], [9.842, 8.193, 12.244], [3.45, 8.0, 16.658], [9.448, 0.312, 16.818], [1.194, 2.529, 19.137], [8.315, 6.253, 16.639], [4.535, 3.713, 13.08], [6.388, 9.365, 14.331], [1.104, 3.453, 14.512], [8.358, 9.776, 15.158]]}, "structure_after_r2SCAN": {"cell_angstrom": [10.5, 10.5, 28.0], "elements": "O O O Si O O O Si Si Si O O O O Si O O O O O O O O O O Si Si O O O Si Si O Si O O Si O O O Si Si Si O Si O O Si O O O O O O O O Si O Si O O Si Si O Si O Si Si O Si O O O Hf O O Hf O O Hf O O O Hf O O Hf Hf Hf O O Hf Hf O O O Hf Hf O O O O O O O Hf O Hf Hf Hf O O O O O O O Hf O O Hf O O Hf O Hf O O O Hf Hf O Hf O O O O O O O O Hf Hf O O Pm Pm O Zr O O O Zr O O", "tags": "10011101101011011000001010011010111000100000101001110010001011000011011122122111111212222111221121222212211112121222111122112111111121211222212111111111111", "positions_angstrom": [[0.738, 0.836, 15.737], [8.244, 7.063, 5.155], [1.873, 1.411, 6.974], [4.382, 4.744, 11.839], [3.512, 5.989, 12.346], [2.32, 6.303, 10.151], [1.326, 9.439, 7.244], [6.769, 6.454, 10.602], [9.713, 2.586, 9.607], [7.905, 9.722, 8.451], [0.161, 1.364, 13.197], [9.821, 8.393, 6.434], [5.812, 7.723, 10.404], [0.884, 6.308, 12.379], [4.308, 3.884, 6.364], [2.228, 0.524, 11.826], [6.578, 1.865, 12.316], [9.495, 9.501, 8.78], [7.973, 9.884, 5.24], [5.726, 4.216, 5.64], [7.394, 2.097, 5.508], [3.8, 10.243, 7.469], [6.759, 9.373, 12.309], [7.485, 3.846, 7.557], [7.242, 5.83, 9.208], [7.238, 3.66, 5.944], [0.405, 1.994, 6.724], [0.379, 2.107, 10.648], [7.92, 3.956, 11.725], [1.698, 5.361, 7.71], [3.881, 7.014, 15.38], [2.68, 9.256, 8.091], [3.803, 4.065, 10.498], [2.921, 9.761, 11.096], [8.351, 1.909, 10.173], [7.784, 0.582, 7.57], [1.443, 4.853, 6.18], [3.001, 4.612, 5.669], [6.028, 3.003, 9.925], [8.394, 4.509, 5.165], [8.338, 4.94, 8.415], [3.43, 1.327, 7.364], [1.965, 6.646, 8.65], [0.536, 7.417, 8.707], [6.015, 9.272, 10.896], [4.382, 4.26, 7.968], [9.398, 4.196, 9.406], [0.031, 8.687, 7.836], [7.431, 8.528, 7.412], [2.334, 9.679, 9.601], [4.525, 9.899, 11.011], [4.842, 5.841, 15.904], [0.649, 3.451, 6.087], [0.347, 5.81, 5.377], [6.964, 9.884, 9.732], [4.195, 2.248, 6.277], [9.213, 5.822, 5.692], [9.158, 5.789, 7.319], [7.194, 2.645, 11.064], [9.852, 1.128, 5.844], [5.868, 5.46, 11.6], [0.603, 0.886, 11.727], [8.248, 0.815, 6.016], [3.086, 7.684, 8.031], [8.273, 8.459, 5.997], [10.147, 2.132, 8.119], [2.275, 6.758, 11.695], [4.556, 3.276, 9.291], [3.798, 1.894, 8.836], [0.228, 2.02, 14.66], [10.338, 10.012, 11.441], [7.064, 3.934, 14.499], [9.012, 1.039, 20.483], [5.088, 9.875, 21.184], [4.691, 6.128, 18.673], [3.814, 2.733, 22.381], [5.287, 6.196, 20.871], [7.375, 7.386, 14.08], [9.342, 8.011, 19.998], [8.658, 4.208, 16.009], [2.432, 8.379, 11.853], [-0.053, 0.078, 18.474], [9.217, 2.235, 15.279], [2.708, 7.758, 22.128], [9.287, 5.25, 14.141], [0.92, 4.409, 20.688], [5.181, 2.663, 20.841], [7.642, 0.996, 22.019], [0.25, 6.405, 20.671], [0.166, 5.089, 16.36], [-0.052, 7.681, 14.428], [5.538, 0.5, 17.933], [2.468, 4.412, 21.99], [3.268, 9.713, 22.576], [8.708, 3.664, 20.2], [7.095, 6.88, 19.815], [-0.151, 2.607, 20.948], [2.054, 0.704, 18.83], [5.887, 8.144, 21.673], [6.736, 5.983, 22.368], [3.674, 4.316, 20.345], [6.202, 4.381, 20.464], [4.966, 0.504, 14.049], [8.602, 9.517, 21.981], [1.013, 8.354, 21.218], [5.598, 2.48, 14.05], [3.499, 0.79, 17.488], [0.96, 4.422, 18.187], [7.665, 2.898, 18.632], [7.863, 7.618, 21.542], [7.634, 1.038, 17.687], [9.01, 2.666, 22.5], [5.6, 9.966, 16.26], [1.337, 2.742, 22.553], [1.438, 6.167, 22.432], [0.992, 0.75, 21.012], [8.995, 8.691, 17.285], [8.453, 7.009, 18.384], [2.75, 4.24, 17.413], [4.924, 2.81, 15.903], [10.099, 9.846, 20.419], [3.741, 7.786, 20.469], [9.764, 5.698, 18.926], [4.729, 4.323, 17.254], [6.025, 0.053, 22.759], [7.609, 5.28, 13.134], [1.668, 6.317, 19.005], [9.39, 3.205, 17.651], [4.565, 8.182, 14.423], [3.192, 7.491, 18.546], [8.797, 7.804, 15.406], [8.072, 6.73, 11.522], [7.774, 4.309, 21.866], [5.3, 9.511, 19.122], [6.305, 0.934, 20.454], [7.018, 4.166, 17.3], [5.49, 2.556, 18.665], [6.535, 2.748, 22.349], [9.166, 6.042, 21.878], [3.691, 0.936, 20.505], [3.893, 6.024, 22.39], [0.851, 5.434, 14.47], [2.567, 1.132, 22.152], [2.189, 9.285, 18.909], [2.536, 6.355, 14.785], [3.377, 10.202, 15.493], [9.802, 8.087, 12.242], [3.32, 8.034, 16.576], [9.316, 0.32, 16.752], [1.053, 2.519, 19.066], [8.233, 6.246, 16.548], [4.486, 3.705, 13.037], [6.276, 9.356, 14.272], [1.045, 3.414, 14.47], [8.214, 9.786, 15.119]]}, "notes_on_the_results": {"known_limit": "Where our DFT code holds a lanthanide's 4f shell in the core, it uses pslibrary's PAW files with an added f projector. That projector was set by agreement with VASP, so a repeat in VASP isn't wholly independent. "}, "run_times": ["melt and quench of 2 cells with the learned potential PET-MAD, 64 runs (155 atoms): 2,363 to 4,359 s each on 4 vCPUs (AMD EPYC, Intel Xeon).", "r²SCAN relaxation in our DFT code, 127 runs (155 atoms): 109 to 729 s each on 16 vCPUs (AMD EPYC, Intel Xeon).", "HSE06 single point in our DFT code, 4 runs (155 atoms): 402 to 594 s each on 16 vCPUs (AMD EPYC)."]}